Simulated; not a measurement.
{"formula": "MgIrZn2", "space_group": "Fm-3m", "property": "Mössbauer parameters", "of": {"nucleus": "193Ir"}, "method": {"name": "r²SCAN", "program": "dft", "known_error": "In our tests its isomer shifts missed 7 measured ones by 0.12 mm/s on average, of a range of 2.5, but none was in an alloy."}, "notes": ["The parameters are for atoms at rest. They are calculated with harder PAW data than usual. Velocities are for the γ ray of 73 keV.", "The isomer shift is against Ir metal, from the density at the nucleus by a straight line that is fitted to the measured shifts of 7 sites. So few sites make the known error itself unsure, and five of them are complex ions, which we calculated in salts of our own choice.", "The values leave out spin–orbit coupling."], "caution": "The crystal's structure or ground state is in some doubt; see the notes after the results.", "values": {"sites": {"Ir": {"isomer_shift_mm_per_s": 0.2, "quadrupole_splitting_mm_per_s": 0}}}, "structure": {"cell": {"a": 6.132}, "sites": [["Mg", "4a", 0, 0, 0], ["Ir", "4b", 0.5, 0.5, 0.5], ["Zn", "8c", 0.25, 0.25, 0.25]], "relaxed_in": "r²SCAN", "starting_structure": "a calculated one from the Open Quantum Materials Database"}, "ground_state": {"method": "r²SCAN", "program": "dft", "energy_above_hull_meV_per_atom": 60, "magnetic_order": "none"}, "notes_on_the_results": {"notes": ["By Löwdin's projections, Ir's d orbitals hold 8.68 electrons. These counts move charge from anions to cations, so they compare only between sites with like neighbours, and to about 0.03 electron.", "The remaining notes are on the crystal's structure and ground state.", "Another structure of this formula, one from Alexandria in space group I4/mmm, lies 29 meV per atom below the crystal."]}, "run_times": {"this_property": ["r²SCAN single point with electric field gradients, 2 runs (4 atoms, 800 eV cutoff): 42 s (19×19×19 k-mesh) and 99 s (26×26×26 k-mesh) on 4 vCPUs (Intel Xeon).", "r²SCAN single point (4 atoms, 15×15×15 k-mesh): 10 s on 4 vCPUs (Intel Xeon).", "Together these used 10 vCPU-minutes."]}}